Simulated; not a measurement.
{"formula": "CoRhAs2", "space_group": "P2_1/m", "property": "magnetic ground state among collinear orders", "method": {"name": "r²SCAN", "program": "dft", "known_error": "On metals of V to Ni other than oxides and halides in our tests, it told rightly whether a magnet has a net moment or is an antiferromagnet in 82 of 96, made strong magnets' net moments 14% too large on average, and gave moments to 13 of 22 that have no magnetic order. Its competing phases and elements may have used any of our builds. Put on one zero, their energies agreed within 0.13 meV per atom in nine of ten, but about one magnetic run in fifty ended in another state."}, "notes": ["The moments are spins alone, and a site's is that within a sphere whose radius is about 0.4 of its atom's shortest bond.", "The polarisation is averaged over about 0.1 eV.", "Moments that are too large can reverse the polarisation's sign, as they do in iron.", "r²SCAN puts the magnetic metals Cr, Fe and Co too low in energy beside many of their compounds, so one that has been made can seem unstable, most of all where that element is among its competing phases.", "In our tests r²SCAN made most magnetic metals' net moments too large, a few by over half. A weak moment can be several times too large, and even a large one may not be real."], "caution": "Some of these results are doubtful; see the notes after them.", "structure": {"cell": {"a": 5.424, "b": 3.546, "c": 6.025, "beta": 90.1}, "sites": [["Co", "2e", 0.0002, 0.25, 0.2989], ["Rh", "2e", 0.4975, 0.25, 0.2042], ["As", "2e", 0.1828, 0.25, 0.9119], ["As", "2e", 0.718, 0.25, 0.5824]], "relaxed_in": "r²SCAN", "starting_structure": "a calculated one from the Open Quantum Materials Database"}, "values": {"magnetic_order": "ferromagnetic", "kind_of_order_is_decided_in_this_method": true, "net_moment_μB_per_formula_unit": 0.71, "magnetisation_T": 0.14, "site_moments_μB": {"Co": 0.75}, "spin_polarisation_at_fermi_level_percent": 36, "list_of_orders": [{"order": "parallel spins", "energy_meV_per_magnetic_atom": 0}, {"order": "spins opposed in none of the Co–Co pairs at 3.00 Å, none at 4.01 Å and all at 5.42 Å", "energy_meV_per_magnetic_atom": 7.2}, {"order": "spins opposed in 1/4 of the Co–Co pairs at 3.00 Å, 1/4 at 4.01 Å and half at 5.42 Å", "energy_meV_per_magnetic_atom": 31}, {"order": "spins opposed in none of the Co–Co pairs at 3.00 Å, all at 4.01 Å and none at 5.42 Å", "energy_meV_per_magnetic_atom": 40}, {"order": "spins opposed in all of the Co–Co pairs at 3.00 Å, none at 4.01 Å and none at 5.42 Å (0.6 μB on Co)", "energy_meV_per_magnetic_atom": 58}]}, "ground_state": {"method": "r²SCAN", "program": "dft", "energy_above_hull_meV_per_atom": 69}, "notes_on_the_results": {"notes": ["By their coarse meshes of k-points, the list's energies can be several meV off.", "This is the lowest state found from 14 collinear starts. The list's distances and energies, per Co, are from rougher runs with fewer k-points, on the structure relaxed from parallel spins. With the two compared states relaxed and with the full k-points, the best other state lies 6.5 meV per Co higher. The list leaves out further states, from +41 up."]}}